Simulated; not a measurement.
{"formula": "Y3Au2Al7", "space_group": "Cmmm", "property": "plasma frequency and Fermi velocity", "method": {"name": "r²SCAN", "program": "The DFT code and BoltzTraP2 26.3.1", "known_error": "In our tests on 28 metals, its plasma frequencies missed the measured ones by 13% in the median and were mostly too high, most of all in the magnets Fe and FeSn, at 1.7 and 2.6 times the measured."}, "notes": ["BoltzTraP2 interpolated the bands from 1080 irreducible k-points. The sums over the Fermi surface are at 300 K, without spin–orbit coupling. The plasma frequency is Drude's, unscreened. All electrons are taken to have one mean free path λ, which isn't calculated. Correlations that make electrons heavier are left out."], "values": {"plasma_frequency_eV": 4.01, "rms_fermi_velocity_1e5_m_per_s": 5.25, "resistivity_times_mean_free_path_1e-16_ohm_m2": 17.7, "lowest_plasma_frequency_eV": 2.33, "highest_plasma_frequency_eV": 4.73, "resistivity_times_mean_free_path_along_best_axis_1e-16_ohm_m2": 13.0, "resistivity_times_mean_free_path_along_worst_axis_1e-16_ohm_m2": 43.7}, "structure": {"cell": {"a": 4.262, "b": 26.843, "c": 4.229}, "sites": [["Y", "2a", 0, 0, 0], ["Y", "4j", 0, 0.3164, 0.5], ["Au", "4i", 0, 0.1326, 0], ["Al", "2c", 0.5, 0, 0.5], ["Al", "4i", 0, 0.2248, 0], ["Al", "4i", 0, 0.4193, 0], ["Al", "4j", 0, 0.0806, 0.5]], "relaxed_in": "r²SCAN", "starting_structure": "a calculated one from the Alexandria database"}, "ground_state": {"method": "r²SCAN", "program": "dft", "energy_above_hull_meV_per_atom": 52, "magnetic_order": "none"}, "notes_on_the_results": {"notes": ["The plasma frequency is 4.73 eV along a, 4.53 along c and 2.33 along b, with a root mean square of 4.01. On their own k-mesh, these sums have 0.45 states per eV and atom at the Fermi level.", "The resistivity times λ is 13.0 × 10⁻¹⁶ Ω m² along a, 14.4 along c and 43.7 along b, with a harmonic mean of 17.7.", "The remaining notes are on the crystal's structure and ground state.", "Another structure of this formula, one built by analogy with a form of Y₃Cu₂Al₇, in space group R-3m, lies 32 meV per atom below the crystal."]}, "run_times": {"this_property": ["r²SCAN single point with band energies, 7 runs (12 atoms, 243 k-points): from 8 s (bands at 179 k-points) to 24 s (bands at 1,080 k-points) on 16 vCPUs (Intel Xeon), summing to 1.8 min.", "BoltzTraP2, band interpolation and Boltzmann transport, 4 runs (12 atoms, 7 bands): from 5 s (75 irreducible k-points) to 11 s (1,080 irreducible k-points) on 4 vCPUs, summing to 29 s.", "Together these used 31 vCPU-minutes."]}}